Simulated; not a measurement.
{"formula": "BaZrO3", "space_group": "Pm-3m", "property": "the optical frequencies, with the atoms that move in each", "method": {"name": "lattice dynamics at Γ, starting from the crystal as relaxed in PBEsol", "program": "our DFT code", "run_in": "PBEsol", "as_run": ["Our DFT code calculated the vibrations at Γ by perturbation theory in PBEsol, for the relaxed crystal."], "in_general": "The harmonic frequencies at the zone centre of the primitive cell are calculated in the ground state's own method and magnetic order, for a metal or an insulator. They leave out the longitudinal shift, anharmonicity and the rest of the zone, so they can't show that a crystal is stable. Against 15 or more crystals' measurements, r²SCAN's and HSE06's highest frequency was typically 2 or 3% off, more if soft. Our DFT code gives the force constants, or VASP the forces on displaced atoms, from which our own scripts take them. The scripts impose the crystal's symmetry and the acoustic sum rule, and find the modes."}, "notes": ["Our DFT code calculated the vibrations at Γ by perturbation theory in PBEsol, for the relaxed crystal."], "values": {"lowest_optical_vibration_at_Γ_in_cm⁻¹": 88, "highest_vibration_at_Γ_without_the_longitudinal_shift_in_cm⁻¹": 502}, "structure": {"cell": {"a": 4.181}, "sites": [["Ba", "1a", 0, 0, 0], ["Zr", "1b", 0.5, 0.5, 0.5], ["O", "3c", 0, 0.5, 0.5]], "relaxed_in": "PBEsol", "starting_structure": "a measured one from the Crystallography Open Database"}, "notes_on_the_results": {"notes": ["Optical vibrations at Γ in cm⁻¹, each with the element that has the largest share of its kinetic energy: 88 (×3, 49% O), 175 (×3, 100% O), 189 (×3, 57% Zr), 502 (×3, 98% O). In a polar crystal these are the transverse frequencies.", "Each element's frequency in cm⁻¹, if one of its atoms moved in every primitive cell, all in step, with the other atoms held, as a root mean square over sites and directions: Ba 80, Zr 159 and O 313. The root mean square of all the frequencies at Γ, with the three acoustic ones as zero, is 255 cm⁻¹."]}, "run_times": {"this_calculation": ["Our DFT code, PBEsol DFPT Γ-point phonons with their ground state (5 atoms, 128 k-points): 9 s on 4 vCPUs (Intel Xeon)."]}}